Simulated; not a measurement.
{"formula": "Li2SeI6", "space_group": "R-3", "property": "refractive index and optical absorption", "method": {"name": "r²SCAN+rVV10 by independent particles, moved to HSE06's gap, without excitons, local fields, phonons or spin–orbit coupling", "program": "dft", "known_error": "In our tests on 54 crystals with direct gaps over 1.2 eV, it missed the refractive index measured below the gap by 3% on average, while Abbe numbers were about a quarter too high, and absorption near the edge was often only half the measured."}, "notes": ["Local fields would lower the index and the absorption most for light polarised perpendicular to its layers. In our tests on four layered semiconductors, that index less the one within the layers was 0.2 to 0.6 too high, so a large birefringence may be half the real one, and a small one many times too small or of the wrong sign. If p, d or f levels of I form a band edge, spin–orbit coupling mixes them, which can brighten a weak or forbidden transition, though not one that parity forbids.", "The onsets share the error of HSE06's gap. In our tests on 150 semiconductors to which it gave 1 to 4 eV, HSE06 missed the measured gap by 0.3 eV on average, and was up to about 1 eV too narrow in ionic ones.", "Coordinates of k are in the reciprocal axes of the conventional cell.", "The remaining notes are on the crystal's structure and ground state.", "The gap of a halide in r²SCAN+rVV10 is typically 25 to 35% too narrow, by our tests.", "With spin–orbit coupling a gap in r²SCAN+rVV10 is usually too narrow, so it needn't be nearer the real one than the gap without."], "caution": "Some of these results are doubtful; see the notes after them.", "values": {"refractive_index_at_long_wavelengths": 2.87, "electronic_permittivity": 8.22, "refractive_index_at_589_nm": 3.68, "refractive_index_at_589_nm_by_polarisation": {"across c": 3.71, "along c": 3.62}, "birefringence_at_long_wavelengths": 0.024, "birefringence_at_589_nm": 0.095, "abbe_number": null, "onset_of_direct_absorption_at_1_per_μm_eV": 2.32, "onset_above_band_gap_eV": 0.01, "onset_of_direct_absorption_at_10_per_μm_eV": 2.44, "direct_absorption_at_589_nm_per_μm": 0, "efficiency_of_an_ideal_solar_cell_0.5_μm_thick_by_direct_absorption_percent": 16.0}, "structure": {"cell": {"a": 7.159, "c": 20.012}, "sites": [["Li", "6c", 0, 0, 0.3314], ["Se", "3a", 0, 0, 0], ["I", "18f", 0.0072, 0.3239, 0.0827]], "relaxed_in": "r²SCAN+rVV10", "starting_structure": "a calculated one, made by putting other elements into a structure from the Materials Project or the Crystallography Open Database and relaxing it with the learned potential PET-OMat"}, "ground_state": {"method": "r²SCAN+rVV10", "program": "dft", "energy_above_hull_meV_per_atom": 15, "magnetic_order": "none"}, "notes_on_the_results": {"notes": ["Every transition is moved up by 0.54 eV, which makes the least direct gap 2.31 eV, as in HSE06. That is also its band gap.", "The transition across r²SCAN+rVV10's least direct gap, at a point near k = (0.15, 0.13, 0.28), is weak: its Kane energy 2|p|²/m is 0.52 eV, as a mean over polarisations (0.77 across c and 0.00 along c). The first transition at that point whose mean Kane energy is 1 eV or more lies 0.26 eV higher.", "The polarisations' onsets lie close together: their spread, from where one reaches 1 per μm to where all do, is 0.06 eV.", "Up to 9 eV, the mean ε₂, smoothed by 0.1 eV, has peaks of 22 at 2.9 eV and 9.0 at 7.8 eV.", "The mean index rises by 1.6329 from 656 to 486 nm, for an Abbe number of 1.6, which doesn't count, since the crystal absorbs at or near those wavelengths.", "Sunlight (AM1.5G) offers 8.8 mA/cm² above the band gap of 2.31 eV, of which a film 500 nm thick on a mirror, with no reflection at its front, absorbs 8.6. With only the radiative loss of a perfect absorber with that gap, a film's efficiency would be 16.0%.", "Spin–orbit coupling, which is left out, narrows the least direct gap by 0.28 eV, and may move the onsets by as much. The absorption at 589 nm could then be much stronger. A solar cell's efficiency could be far from this one."]}, "run_times": {"this_property": ["HSE06 single point with band energies (9 atoms, 50 k-points, bands at 3 k-points): 26 s on 16 vCPUs (Intel Xeon).", "r²SCAN+rVV10 single point with independent-particle optics (9 atoms, 4×4×4 k-mesh, 114 bands, k·p interpolation between the k-points): 59 s on 4 vCPUs (Intel Xeon).", "r²SCAN+rVV10 single point with independent-particle optics (9 atoms, 4×4×4 k-mesh, 1 k-point for the optics, 19 empty bands): 52 s on 4 vCPUs (Intel Xeon).", "Together these used 14 vCPU-minutes."]}}